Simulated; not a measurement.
{"step": "Al(CH3)2F* → Al(CH3)2* + F*", "face": "NiAl(110)", "about": "Part of a network of reactions for the thermal atomic layer deposition of NiAl on itself. The slab was cut from the crystal at rev-vdW-DF2's lattice (a = 2.881 Å), and is 6.2 Å thick, with its lowest 50% of atoms held and Al and Ni outermost. In rev-vdW-DF2 it had the lowest surface energy of 8 endings of 5 low-index faces that aren't polar, each in its smallest cell, at chemical potentials midway between those of the film's equilibria with its two neighbouring solids. In rev-vdW-DF2's tests of this slab with Cl, CO and an adatom, a finer k-mesh than the energies' moved an energy of adsorption by up to 0.02 eV (1.2%), a wider cell (where the site was the same) by 0.01 eV (1.1%), and more held layers by 0.04 eV (2.9%), where the percentages are of those energies' mean size.", "method": "Plane-wave PAW DFT in our DFT code. rev-vdW-DF2 made the structures and vibrations, from starts that learned potentials proposed, and r²SCAN+rVV10, optB88-vdW and RPBE are single points on those structures. optB88-vdW is close kin to rev-vdW-DF2, so their agreement shows little, and RPBE has no dispersion, so it binds large fragments too weakly. A star marks what is adsorbed. Each fragment is alone in its cell on a clean face, where a film that grows is crowded and rough. Energies are electronic, with no zero-point energy unless they say so. The slab is Al32Ni32, with its lowest 32 atoms held, in a cell of 0.94 nm² by 22.5 Å, with a dipole correction. Its k-mesh is 2×2 shifted for structures and 3×3 for energies, which are extrapolated from a Gaussian smearing of 0.2 eV. Each energy had a search for lower electronic states. rev-vdW-DF2's also tested for a magnet, and the other methods have spin only where it found one. Wavenumbers are with the slab held still, so by the reduced mass the stretch of a bond to one of its atoms is too low, by up to about half where that atom is much the lighter. Reactants and products are each at their lowest found, and apart, from runs that aren't among those timed here. Free molecules and solids were relaxed in rev-vdW-DF2 too, in cells and meshes of their own, and each method has one cutoff for them and the slab. Atoms count as bonded within 1.22 times the sum of their covalent radii plus 0.1 Å, and hollows of different stacking aren't told apart.", "search": "The learned potential PET-MAD began 18 scans and 40 guesses with the bonds half made, and refined the lowest, which it also tried at 24 other places. Another learned potential climbed from 32 copies of the lowest tops. DFT tried 1 of the lowest paths, and a lower one may exist. Moves between sites and conformers are taken to be faster than the step. One calculator jumped between all these structures, which is the likely cause of any warning on its trajectory's energy.", "known_errors": ["Against 15 barriers of small molecules on Ru, Rh, Ir and NiAl, derived from measurements (three are those of functionals that match molecular beams, one of them RPBE), the mean absolute error was 0.41 eV (46% of the mean size) in rev-vdW-DF2, 0.50 (55%) in r²SCAN+rVV10, 0.35 (39%) in optB88-vdW and 0.16 (18%) in RPBE. On average rev-vdW-DF2 put the 7 from the gas 0.56 eV (77%) too low, the 5 splittings on the surface 0.29 eV (31%) too low and the 3 recombinations 0.28 eV (22%) too high. In rev-vdW-DF2, 29 differences between them of over 0.2 eV (0.87 on average) were 58% off, and 86% had the right sign. So rev-vdW-DF2 missed our pass mark (0.2 eV and 25%, with differences under 50% off and 85% right in sign). RPBE met it. Trends between faces are barely tested. No measured case had a halogen, a precursor or a large ligand, or was on Mo or a silicide.", "In all 26 whole reactions that were checked against tabulated enthalpies (of metal halides, carbonyls and RuO₄), all four methods put the way from the gaseous precursor to the film too far uphill, by a mean 1.6 to 1.9 eV a molecule (47% to 57% of the mean size). Their spread doesn't show this error, and how it's shared among the steps is unknown.", "A random 162 steps were searched again on PET-MAD alone, about three times as hard and from another seed. In rev-vdW-DF2 its top was over 0.1 eV lower (about 14% of a typical barrier) in 24, and that much higher in 11. Only 10 of the lower ones were converged saddles that lead to the products, and those were at most 0.5 eV lower.", "As a test of the program alone, VASP made r²SCAN+rVV10 single points on the same structures for 1099 steps of smaller fragments without spin. Its barriers differed from our DFT code's by a mean 0.004 eV (0.6% of their mean size), and by at most 0.03."], "outcome": "The top is a saddle that was converged on DFT's forces, with a negative curvature along its mode. DFT relaxations from its two sides gave the structures before and after it. Those could stop at 0.05 eV/Å, so either may be a shelf and no true minimum.", "top_above_the_reactants_eV": {"rev-vdW-DF2": 0.53, "r²SCAN+rVV10": 0.59, "optB88-vdW": 0.56, "RPBE": 0.5, "range": "0.09 eV, 17% of their mean size (0.06 eV without RPBE)"}, "top_above_the_free_molecule_eV": {"rev-vdW-DF2": -0.74, "r²SCAN+rVV10": -0.89, "optB88-vdW": -0.79, "RPBE": 0.01, "range": "0.90 eV, 148% of their mean size (0.15 eV without RPBE)", "signs": "too near zero to tell"}, "reaction_energy_eV": {"rev-vdW-DF2": 0.59, "r²SCAN+rVV10": 0.64, "optB88-vdW": 0.62, "RPBE": 0.5, "range": "0.14 eV, 24% of their mean size (0.05 eV without RPBE)", "signs": "agree"}, "rates": {"about": "By transition-state theory, at kT/h over the highest in free energy of the top and the two sides, with no tunnelling, diffusion or count of equivalent paths. Where two fragments meet, a constant is per site, and is to be multiplied by both coverages. The adsorbate's atoms vibrate harmonically on a rigid slab, with imaginary modes and those under 50 cm⁻¹ raised to that, which understates the entropy of what is loosely bound.", "°C": [200, 300, 400], "forward": {"rev-vdW-DF2_zero_point_change_to_the_top_eV": -0.03, "rev-vdW-DF2_prefactor_over_the_top_at_300_°C_per_s": "2.0e+13", "log10_rate_constant_per_s": {"rev-vdW-DF2": [7.9, 8.9, 9.6], "r²SCAN+rVV10": [7.3, 8.4, 9.2], "optB88-vdW": [7.6, 8.6, 9.4], "RPBE": [8.3, 9.2, 9.8], "range": [1.0, 0.8, 0.6], "range_without_RPBE": [0.6, 0.5, 0.4]}}, "backward": {"rev-vdW-DF2_zero_point_change_to_the_top_eV": 0.0, "rev-vdW-DF2_prefactor_over_the_top_at_300_°C_per_s": "1.1e+12", "log10_rate_constant_per_s": {"rev-vdW-DF2": [12.7, 12.6, 12.5], "r²SCAN+rVV10": [12.6, 12.5, 12.5], "optB88-vdW": [12.8, 12.6, 12.6], "RPBE": [12.1, 12.1, 12.1], "range": [0.7, 0.5, 0.5], "range_without_RPBE": [0.2, 0.1, 0.1]}}, "from_the_gas": {"about": "Of an ideal gas that is trapped at every collision, and then either leaves or takes this step, on 15 sites a nm².", "collisions_per_site_and_s_at_10_Pa": [9300.0, 8400.0, 7800.0], "log10_chance_per_collision": {"rev-vdW-DF2": [0.0, 0.0, 0.0], "r²SCAN+rVV10": [0.0, 0.0, 0.0], "optB88-vdW": [0.0, 0.0, 0.0], "RPBE": [-4.7, -4.5, -4.4], "range": [4.7, 4.5, 4.4], "range_without_RPBE": [0.0, 0.0, 0.0]}}}, "in_rev-vdW-DF2": {"apart": {"Al(CH3)2F*": "Al to 1 Al and 1 Ni; F to 1 Al", "Al(CH3)2*": "Al to 2 Al and 2 Ni", "F*": "F to 1 Al"}, "along_the_path": {"before": {"eV_against_the_top_on_the_structures_mesh": -0.53, "parting_Al1–F10_Å": 1.87, "bonded": "Al to 1 Al and 1 Ni; F to 1 Al"}, "top": {"eV_against_the_top_on_the_structures_mesh": 0.0, "parting_Al1–F10_Å": 3.08, "bonded": "Al to 2 Al and 2 Ni; F to 1 Al"}, "after": {"eV_against_the_top_on_the_structures_mesh": 0.0, "parting_Al1–F10_Å": 3.46, "bonded": "Al to 2 Al and 2 Ni; F to 1 Al"}}, "at_the_top": {"bonds_to_the_slab_Å": {"Al1–Ni(s)": [2.48, 2.7], "Al1–Al(s)": [2.85, 3.02], "F10–Al(s)": [1.71]}, "own_bonds_Å": {"Al1–C2": 1.98, "Al1–C6": 1.99}, "bader_charge_e": -0.36, "bader_charges_e": {"Al1": 1.96, "C2": -0.72, "C6": -0.72, "F10": -0.89}, "work_function_eV": {"clean": 4.89, "with_it": 5.03}, "d_band_centre_of_the_bonded_atoms_when_clean_eV": -1.53, "largest_move_of_a_slab_atom_Å": 0.32, "wavenumbers_cm-1": "43i 54 58 63 77 100 121 137 139 146 218 526 548 562 581 618 642 711 1163 1171 1370 1379 1385 1393 2905 2916 2979 2989 2990 3001", "structure_Å": "Al1 0.00 0.00 2.01; C2 -1.38 0.69 3.24; H3 -2.21 1.26 2.79; H4 -0.91 1.33 4.00; H5 -1.83 -0.17 3.77; C6 1.65 -0.58 2.97; H7 1.29 -1.25 3.77; H8 2.09 0.32 3.42; H9 2.46 -1.12 2.45; F10 -0.07 -3.08 2.02; Al(s) -1.67 1.47 -0.03; Al(s) 1.75 -0.94 -0.03; Ni(s) 0.82 1.39 -0.15; Ni(s) -0.76 -0.82 -0.20; Al(s) 0.02 -3.25 0.32"}}, "notes": ["No barrier was sought between the gas and its adsorbed state.", "In rev-vdW-DF2, r²SCAN+rVV10, optB88-vdW the top lies below the reactants or the products, so the barrier is only the rise to the higher of those."], "run_times": ["a search for a fragment's poses with the learned potential PET-MAD (74 atoms): 420 s on 16 vCPUs (AMD EPYC).", "a search for a step's saddles with the learned potential PET-MAD (74 atoms): 1,119 s on 16 vCPUs (AMD EPYC).", "rev-vdW-DF2 search for a saddle and its ends in our DFT code, with the learned potential PET-MAD choosing the steps, 2 runs (74 atoms): 256 to 379 s each on 16 vCPUs (AMD EPYC).", "rev-vdW-DF2 relaxation of a slab in our DFT code (64 atoms): 23 s on 16 vCPUs (AMD EPYC).", "rev-vdW-DF2 single point on a slab in our DFT code, with a search for lower electronic states, 3 runs (64 to 74 atoms): 11 to 230 s each on 16 vCPUs (AMD EPYC).", "r²SCAN+rVV10 single point on a slab in our DFT code, with a search for lower electronic states, 2 runs (64 to 74 atoms): 71 to 120 s each on 16 vCPUs (AMD EPYC).", "optB88-vdW single point on a slab in our DFT code, with a search for lower electronic states, 2 runs (64 to 74 atoms): 18 to 40 s each on 16 vCPUs (AMD EPYC).", "RPBE single point on a slab in our DFT code, with a search for lower electronic states, 2 runs (64 to 74 atoms): 17 to 34 s each on 16 vCPUs (AMD EPYC).", "searches for saddles and their ends with a learned potential, and not DFT (74 atoms): 12 s on one shared H100.", "rev-vdW-DF2 force constants of an adsorbate by finite differences in our DFT code, 2 runs (74 atoms): 386 to 399 s each on 16 vCPUs (AMD EPYC)."]}